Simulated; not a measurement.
{"formula": "FePd4Cu3", "space_group": "P4/mmm", "property": "Bader charges", "method": {"name": "r²SCAN, with Bader's analysis of the density", "program": "our DFT code", "known_error": "In our tests on over 100 crystals, our DFT code's and VASP's mean charges of an element differed by 0.01 e in the median, and by about 0.3 e at most, in perchlorates, where our DFT code's match a calculation with all the electrons."}, "notes": ["A Bader charge is not an oxidation state: in a salt it's usually smaller, and in an alloy it also counts how the atoms share the space.", "Our own script averages the atoms' charges, and gives any maximum of the density on a bond between two like atoms of a non-metal or metalloid to those atoms.", "Electrons between the atoms, as in an electride, count as an atom's unless the density has a maximum there.", "The remaining notes are on the crystal's structure and ground state.", "r²SCAN can give a metal moments that are too large, or that the real one lacks, and can choose the wrong order."], "structure": {"cell": {"a": 4.18, "c": 6.118}, "sites": [["Fe", "1a", 0, 0, 0], ["Pd", "4i", 0, 0.5, 0.2499], ["Cu", "1b", 0, 0, 0.5], ["Cu", "1c", 0.5, 0.5, 0], ["Cu", "1d", 0.5, 0.5, 0.5]], "relaxed_in": "r²SCAN", "starting_structure": "a calculated one from the Alexandria database"}, "values": {"mean_charges_e": {"Fe": 0.82, "Pd": -0.36, "Cu": 0.21}, "mean_basin_volumes_Å3": {"Fe": 10.4, "Pd": 15.9, "Cu": 11.0}}, "ground_state": {"method": "r²SCAN", "program": "our DFT code", "energy_above_hull_meV_per_atom": 0, "magnetic_order": "ferromagnetic"}, "run_times": {"this_property": ["Our DFT code, r²SCAN single point with Bader charges (8 atoms, 784 k-points, spin-polarised): 72 s on 4 vCPUs (AMD EPYC)."]}}